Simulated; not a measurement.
{"material": "amorphous SiO₂/largely crystalline HfO₂ with an oxide layer of Dy, at 10.9×10¹⁴ cations/cm²", "family": "thinner and thicker dipole layers between amorphous silica and largely crystalline hafnia", "design": {"dopant": "Dy", "codopant": null, "share": 50, "cations": 12}, "added_cations_1e14_per_cm2": {"Dy": 10.88}, "method": "Learned potentials made this structure. NEP89 quenched the two films, and PET-MAD relaxed them, and then, with every mass set to 25 u, melted the middle of the stack at 5000 K, held it at 3200 K for 4.5 ps, cooled it to 1400 K in 9 ps and then to 100 K, and relaxed it. r²SCAN in our DFT code at 500 eV (PAW, Γ point, dipole correction) then relaxed it for up to 12 steps, towards 0.12 eV/Å. Atoms tagged 0 stayed where the potentials put them, and those tagged 2 moved as one body. The undoped stacks' and crystalline oxides' values were calculated beforehand in our DFT code, with the same PAW files. A threshold shift is the vacuum step of a blank, which is the same stack with a layer of HfO₂, less this stack's. The learned potential is poor for open 4f shells, so it melted Y in place of Dy, and only the DFT relaxation tells the two apart. There Dy is trivalent, with its 4f electrons held in the core, so their levels are left out of the gap. The blank's layer has as many cations as this one. What HSE06 adds to the blank is taken from a blank with eight. No cell was tested for whether bonds still join the silica to the hafnia.", "check_against_measurements": "At this dose the method failed its check. With La, Al and Y, mean shifts from the blank were 0.37 V off, where predicting no shift gives 0.29, though the three came out in the measured order. From the stack with no layer, which wasn't the check's zero, they were 0.20 V off. The measured values were interpolated or scaled from other doses, and the other elements and quantities are unchecked at this one. Measured with Dy alone, in other stacks: about −0.25 V from a 1 nm cap, of which an unknown share reached the interface (Van Elshocht et al., Journal of Vacuum Science and Technology B 27, 209, 2009).", "limits": "There is no silicon channel, gate metal or fixed charge, and the layer was put at the interface by hand. The potentials have no explicit long-range electrostatics. PET-MAD's energies favour large dipoles more than r²SCAN's do, so it probably exaggerates differences between layers. The slab's free faces can set its gap. The melt's height is fixed by an assumed volume for each oxide, which the added thickness mostly repeats.", "note": "This is one small glass. Its step scatters from glass to glass by 0.6 to 1.2 V, depending on the layer, so only the mean of many is a prediction. A state's shares are as our DFT code divides it among the atoms, and another division would give other shares.", "caution": "Some of these results are doubtful; see the notes after them.", "zero_of_the_shifts": "The blank only adds HfO₂ to HfO₂, which should shift nothing, yet its vacuum step lies 0.41 ± 0.05 V from that of the stack with no layer, for an unknown cause. So the zero of these shifts is unsure by about that much, and those from the blank were mostly more negative than the measured ones.", "threshold_shift_of_all_cells_V": {"mean": -0.648, "standard_error": 0.07, "cells": 127, "mean_from_the_stack_with_no_layer": -0.243}, "r2SCAN": {"vacuum_step_hafnia_less_silica_eV": -2.396, "slab_gap_eV": 3.721, "highest_filled_state_shares": {"O": 0.95, "Si": 0.02, "Hf": 0.01, "Dy": 0.02}, "lowest_empty_state_shares": {"O": 0.39, "Si": 0.0, "Hf": 0.61, "Dy": 0.0}, "threshold_shift_V": 0.565, "largest_force_left_eV_per_angstrom": 0.078, "dopants": {"Dy": {"effective_coordination_number": 5.21, "oxygen_bond_angstrom": 2.25, "share_of_its_oxygens_on_Si": 0.47, "share_of_its_oxygens_on_Hf": 0.56}}, "Si_O_Si_bridges": 40, "oxygens_on_one_Si": 16, "O_O_bonds": 0}, "structure_from_the_learned_potentials": {"cell_angstrom": [10.5, 10.5, 31.0], "elements": "O Si O Si O O O Si Si Si Si O O O O O O O Si O O O O O O O O Si Si O O O Si Si Si Si O O O O O Si O Si Si O O Si O O O Si Si Si O O Si O O O O O O O O O O Si Si O O Si O O O Hf Hf O O O O Hf Hf O O Hf O O O Hf Hf O Hf O O O O O O Hf Hf Hf O Hf Hf O O O O O O O O O Hf Hf Hf O O O O Hf Hf O O O Hf O O Hf O Hf Hf O Hf O O O O Hf O O O O O Dy Dy O O O O O O O O O Dy O Dy O Dy Dy Dy O Dy O O Dy Dy O Dy O O Dy", "tags": "000111001000100001110011001000101100001100001110000111111100111110111110122111221122221221111121112222111211111111122221222222111121212122122222111111111111111111111111111111", "positions_angstrom": [[5.39, 8.342, 6.032], [2.246, 3.444, 6.116], [2.34, 6.485, 8.1], [4.189, 10.241, 13.894], [8.602, 2.82, 10.844], [7.988, 4.501, 13.394], [1.194, 2.421, 5.398], [0.856, 8.887, 6.614], [7.49, 3.757, 10.124], [4.861, 2.137, 6.73], [2.404, 6.354, 6.471], [0.125, 1.775, 7.724], [9.982, 9.163, 10.298], [1.341, 10.381, 6.177], [5.27, 7.155, 8.348], [6.27, 3.005, 6.742], [5.158, 4.375, 8.591], [1.559, 1.855, 9.91], [2.493, 1.929, 11.214], [6.567, 6.722, 13.087], [3.773, 2.955, 5.824], [7.704, 4.504, 8.626], [9.736, 5.171, 11.456], [1.154, 2.079, 14.953], [3.962, 6.274, 6.102], [1.108, 8.76, 8.212], [3.9, 6.714, 12.306], [6.443, 4.4, 7.595], [5.823, 9.786, 6.646], [7.312, 9.922, 6.057], [7.982, 0.249, 10.691], [1.628, 7.661, 5.876], [6.696, 5.225, 12.642], [8.621, 1.381, 11.66], [0.986, 2.712, 8.704], [5.941, 8.342, 9.203], [6.418, 5.698, 6.603], [5.719, 9.681, 8.274], [3.271, 7.38, 15.81], [2.779, 10.267, 14.753], [4.353, 1.982, 8.282], [0.433, 1.247, 6.22], [5.031, 0.62, 6.172], [8.786, 10.09, 6.61], [9.892, 7.875, 14.518], [2.4, 8.095, 10.476], [3.805, 9.107, 12.717], [1.553, 7.498, 9.114], [9.752, 8.802, 6.347], [9.444, 0.815, 5.758], [1.853, 4.984, 5.781], [1.358, 3.309, 13.951], [0.432, 5.162, 10.354], [3.795, 8.074, 11.455], [9.565, 6.58, 13.598], [3.795, 2.911, 10.71], [9.468, 5.089, 13.035], [6.285, 2.642, 10.021], [0.121, 3.906, 9.351], [8.699, 10.322, 8.225], [7.517, 8.35, 9.558], [6.931, 4.974, 11.046], [5.5, 4.23, 13.158], [0.304, 6.61, 9.61], [0.835, 7.56, 15.155], [2.088, 3.343, 7.715], [1.878, 5.076, 11.0], [8.582, 9.612, 9.693], [4.836, 2.99, 9.426], [8.785, 7.996, 15.74], [7.843, 1.408, 13.076], [5.295, 6.881, 6.746], [6.138, 0.513, 21.961], [7.776, 0.562, 25.598], [7.447, 9.312, 23.784], [2.227, 3.881, 19.041], [4.704, 9.488, 21.41], [8.366, 6.213, 20.884], [10.216, 0.567, 25.547], [4.919, 9.318, 23.588], [8.444, 2.191, 15.629], [8.015, 6.327, 16.712], [1.085, 4.062, 24.073], [2.524, 4.06, 25.599], [4.966, 7.566, 25.546], [8.921, 5.812, 25.173], [0.528, 7.615, 21.68], [7.775, 4.062, 25.602], [2.198, 2.312, 23.785], [10.492, 2.318, 21.446], [7.421, 0.422, 20.087], [5.049, 2.949, 16.084], [4.644, 5.685, 21.43], [3.75, 0.826, 21.131], [2.525, 0.561, 25.599], [6.114, 4.097, 21.976], [9.012, 0.911, 21.25], [0.967, 0.523, 21.973], [7.448, 2.313, 23.786], [3.67, 5.811, 25.174], [3.671, 9.31, 25.173], [6.335, 4.063, 24.074], [0.879, 5.678, 19.746], [10.239, 5.592, 21.364], [10.115, 9.555, 21.475], [2.197, 9.312, 23.785], [2.406, 4.444, 14.467], [3.073, 6.625, 20.998], [1.05, 2.27, 19.791], [8.026, 7.528, 18.304], [8.352, 9.022, 20.729], [0.948, 4.066, 22.037], [5.816, 5.887, 19.746], [5.335, 9.454, 14.716], [4.975, 2.354, 21.433], [1.084, 0.562, 24.074], [8.921, 2.312, 25.175], [10.216, 4.067, 25.543], [10.17, 2.319, 23.589], [9.328, 3.788, 20.686], [7.776, 7.562, 25.598], [1.085, 7.562, 24.071], [8.921, 9.312, 25.174], [2.525, 7.56, 25.597], [10.169, 9.321, 23.587], [10.169, 5.821, 23.588], [7.078, 7.569, 20.114], [7.582, 4.506, 17.895], [5.803, 7.589, 21.844], [1.746, 7.614, 19.819], [2.198, 5.81, 23.784], [2.067, 8.976, 16.174], [6.335, 7.562, 24.073], [3.17, 9.026, 20.196], [6.334, 0.561, 24.072], [0.211, 10.089, 16.224], [7.448, 5.811, 23.787], [10.216, 7.567, 25.544], [3.349, 2.386, 18.37], [3.67, 2.311, 25.175], [4.92, 2.318, 23.59], [4.965, 4.066, 25.546], [4.966, 0.563, 25.545], [4.919, 5.82, 23.589], [8.42, 0.397, 18.431], [9.424, 3.333, 17.107], [9.742, 0.825, 14.504], [10.152, 1.046, 12.168], [2.828, 10.395, 17.407], [4.604, 1.302, 13.827], [9.676, 5.335, 16.333], [10.022, 9.206, 13.604], [10.425, 3.987, 13.713], [1.075, 3.776, 17.402], [6.15, 6.084, 16.064], [1.312, 7.745, 17.824], [3.444, 4.658, 12.379], [6.384, 2.232, 19.959], [3.194, 1.709, 16.162], [2.013, 2.844, 12.504], [1.616, 5.811, 16.391], [9.596, 9.209, 17.78], [6.436, 2.495, 14.36], [2.602, 0.448, 11.678], [0.802, 9.697, 11.794], [0.514, 9.427, 19.676], [3.237, 5.251, 17.942], [2.381, 0.521, 19.418], [5.227, 4.59, 17.388], [5.063, 8.424, 10.544], [5.045, 7.384, 14.478], [5.98, 9.394, 19.845], [3.783, 3.884, 20.768], [7.377, 4.266, 20.104]]}, "structure_after_r2SCAN": {"cell_angstrom": [10.5, 10.5, 31.0], "elements": "O Si O Si O O O Si Si Si Si O O O O O O O Si O O O O O O O O Si Si O O O Si Si Si Si O O O O O Si O Si Si O O Si O O O Si Si Si O O Si O O O O O O O O O O Si Si O O Si O O O Hf Hf O O O O Hf Hf O O Hf O O O Hf Hf O Hf O O O O O O Hf Hf Hf O Hf Hf O O O O O O O O O Hf Hf Hf O O O O Hf Hf O O O Hf O O Hf O Hf Hf O Hf O O O O Hf O O O O O Dy Dy O O O O O O O O O Dy O Dy O Dy Dy Dy O Dy O O Dy Dy O Dy O O Dy", "tags": "000111001000100001110011001000101100001100001110000111111100111110111110122111221122221221111121112222111211111111122221222222111121212122122222111111111111111111111111111111", "positions_angstrom": [[5.39, 8.342, 6.032], [2.246, 3.444, 6.116], [2.34, 6.485, 8.1], [4.184, 10.266, 13.838], [8.606, 2.811, 10.822], [7.984, 4.494, 13.381], [1.194, 2.421, 5.398], [0.856, 8.887, 6.614], [7.494, 3.749, 10.108], [4.861, 2.137, 6.73], [2.404, 6.354, 6.471], [0.125, 1.775, 7.724], [9.984, 9.159, 10.278], [1.341, 10.381, 6.177], [5.27, 7.155, 8.348], [6.27, 3.005, 6.742], [5.158, 4.375, 8.591], [1.568, 1.836, 9.896], [2.51, 1.925, 11.187], [6.581, 6.733, 13.039], [3.773, 2.955, 5.824], [7.704, 4.504, 8.626], [9.764, 5.131, 11.444], [1.18, 2.044, 14.881], [3.962, 6.274, 6.102], [1.108, 8.76, 8.212], [3.877, 6.716, 12.28], [6.443, 4.4, 7.595], [5.823, 9.786, 6.646], [7.312, 9.922, 6.057], [7.975, 0.236, 10.677], [1.628, 7.661, 5.876], [6.7, 5.229, 12.618], [8.611, 1.376, 11.632], [0.986, 2.712, 8.704], [5.941, 8.342, 9.203], [6.418, 5.698, 6.603], [5.719, 9.681, 8.274], [3.249, 7.349, 15.711], [2.734, 10.254, 14.619], [4.353, 1.982, 8.282], [0.433, 1.247, 6.22], [5.031, 0.62, 6.172], [8.786, 10.09, 6.61], [9.873, 7.893, 14.393], [2.396, 8.108, 10.468], [3.882, 9.102, 12.68], [1.553, 7.498, 9.114], [9.752, 8.802, 6.347], [9.444, 0.815, 5.758], [1.853, 4.984, 5.781], [1.359, 3.294, 13.906], [0.449, 5.164, 10.336], [3.791, 8.072, 11.423], [9.518, 6.584, 13.517], [3.799, 2.916, 10.699], [9.466, 5.072, 13.009], [6.286, 2.635, 10.016], [0.121, 3.906, 9.351], [8.699, 10.322, 8.225], [7.516, 8.34, 9.555], [6.945, 4.967, 11.031], [5.503, 4.24, 13.128], [0.3, 6.614, 9.606], [0.832, 7.568, 14.982], [2.088, 3.343, 7.715], [1.906, 5.097, 10.957], [8.578, 9.6, 9.68], [4.844, 2.988, 9.417], [8.773, 8.02, 15.618], [7.835, 1.396, 13.047], [5.295, 6.881, 6.746], [6.019, 0.471, 21.74], [7.629, 0.522, 25.368], [7.301, 9.272, 23.554], [2.134, 3.845, 18.859], [4.599, 9.443, 21.18], [8.226, 6.159, 20.684], [10.07, 0.526, 25.317], [4.773, 9.278, 23.358], [8.44, 2.219, 15.559], [7.96, 6.337, 16.518], [0.939, 4.021, 23.843], [2.378, 4.02, 25.37], [4.82, 7.526, 25.316], [8.775, 5.772, 24.943], [0.4, 7.576, 21.476], [7.629, 4.021, 25.372], [2.052, 2.271, 23.555], [10.347, 2.282, 21.199], [7.3, 0.37, 19.845], [5.047, 2.983, 16.021], [4.531, 5.645, 21.209], [3.639, 0.781, 20.912], [2.379, 0.52, 25.369], [5.998, 4.054, 21.752], [8.878, 0.87, 21.029], [0.836, 0.498, 21.746], [7.301, 2.273, 23.556], [3.524, 5.771, 24.944], [3.525, 9.27, 24.943], [6.189, 4.023, 23.844], [0.748, 5.666, 19.536], [10.104, 5.557, 21.13], [9.984, 9.526, 21.256], [2.051, 9.272, 23.555], [2.412, 4.428, 14.411], [2.951, 6.578, 20.826], [0.907, 2.228, 19.559], [7.942, 7.507, 18.12], [8.224, 8.98, 20.528], [0.793, 4.022, 21.808], [5.688, 5.854, 19.511], [5.311, 9.506, 14.713], [4.865, 2.304, 21.196], [0.938, 0.522, 23.844], [8.775, 2.272, 24.945], [10.07, 4.027, 25.314], [10.024, 2.279, 23.359], [9.231, 3.754, 20.357], [7.63, 7.521, 25.369], [0.939, 7.522, 23.841], [8.774, 9.271, 24.944], [2.379, 7.52, 25.367], [10.023, 9.281, 23.358], [10.023, 5.78, 23.358], [6.967, 7.53, 19.89], [7.482, 4.545, 17.695], [5.686, 7.548, 21.627], [1.637, 7.579, 19.637], [2.051, 5.77, 23.555], [2.064, 8.957, 16.049], [6.189, 7.522, 23.843], [3.058, 8.98, 20.0], [6.188, 0.521, 23.843], [0.204, 10.079, 16.112], [7.302, 5.771, 23.557], [10.07, 7.527, 25.314], [3.235, 2.34, 18.214], [3.524, 2.271, 24.945], [4.774, 2.277, 23.361], [4.819, 4.026, 25.316], [4.82, 0.523, 25.315], [4.773, 5.78, 23.36], [8.338, 0.346, 18.234], [9.364, 3.38, 17.045], [9.742, 0.848, 14.449], [10.152, 1.061, 12.131], [2.865, 10.347, 17.269], [4.574, 1.339, 13.83], [9.632, 5.358, 16.211], [9.975, 9.232, 13.501], [10.427, 3.993, 13.724], [1.007, 3.787, 17.232], [6.086, 6.145, 15.888], [1.225, 7.728, 17.65], [3.446, 4.647, 12.353], [6.284, 2.189, 19.744], [3.238, 1.674, 16.024], [1.99, 2.85, 12.451], [1.551, 5.805, 16.241], [9.539, 9.162, 17.61], [6.451, 2.523, 14.336], [2.648, 0.451, 11.668], [0.796, 9.728, 11.757], [0.41, 9.395, 19.486], [3.129, 5.265, 17.828], [2.255, 0.48, 19.224], [5.142, 4.716, 17.21], [5.062, 8.422, 10.534], [5.001, 7.445, 14.346], [5.859, 9.346, 19.614], [3.668, 3.845, 20.577], [7.247, 4.224, 19.875]]}, "notes_on_the_results": {"known_limit": "Where our DFT code holds a lanthanide's 4f shell in the core, it uses pslibrary's PAW files with an added f projector. That projector was set by agreement with VASP, so a repeat in VASP isn't wholly independent. "}, "run_times": ["melt and quench of 2 cells with the learned potential PET-MAD, 64 runs (174 atoms): 2,479 to 5,408 s each on 4 vCPUs (AMD EPYC, Intel Xeon).", "r²SCAN relaxation in our DFT code, 127 runs (174 atoms): 151 to 1,354 s each on 16 vCPUs (AMD EPYC, Intel Xeon).", "HSE06 single point in our DFT code, 4 runs (174 atoms): 646 to 1,273 s each on 16 vCPUs (AMD EPYC, Intel Xeon)."]}